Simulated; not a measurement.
{"formula": "MgPtSb", "space_group": "F-43m", "property": "electron–phonon coupling and superconductivity", "method": {"name": "Harmonic phonons and their coupling to the electrons by linear response in PBEsol, with spin–orbit coupling, and then the isotropic Eliashberg equations, with an assumed μ* of 0.13, the conventional value (arXiv:cond-mat/9604124), which we take at the phonons' root mean square energy", "program": "dft", "known_error": "In our tests on 11 heavy superconductors it gave 0.4 to 3.4 times the measured transition temperatures, and typically 0.8 times."}, "notes": ["The mesh of phonons stands for a supercell 13 Å wide. The electrons' smearing of 0.4 eV, with which the phonons were calculated, can hide a weak charge-density wave. For the sums over the Fermi surface, the phonons and their coupling were interpolated onto a much denser mesh.", "A transition temperature of zero means that none was found down to 0.1 K.", "It's in PBEsol since the DFT code's linear response in r²SCAN doesn't take spin–orbit coupling."], "caution": "Some of these results are doubtful; see the notes after them.", "structure": {"cell": {"a": 6.293}, "sites": [["Mg", "4a", 0, 0, 0], ["Pt", "4c", 0.25, 0.25, 0.25], ["Sb", "4b", 0.5, 0.5, 0.5]], "relaxed_in": "r²SCAN", "starting_structure": "a calculated one from the Materials Project"}, "values": {"electron_phonon_coupling_lambda": 0.36, "lambda_by_the_element_that_moves": {"Mg": 0.05, "Pt": 0.18, "Sb": 0.13}, "three_lowest_branches_share_of_lambda_percent": 56, "most_strongly_coupled_share_of_the_zone_that_gives_half_of_lambda_percent": 37, "superconducting_temperature_K": 0.0, "superconducting_temperature_at_other_mu_star_K": {"0.10": 0.27, "0.16": 0}, "superconducting_temperature_anisotropic_K": 0.0, "sommerfeld_coefficient_with_phonon_enhancement_mJ_per_K2_per_mol_of_formula_units": 3.9, "states_of_both_spins_at_fermi_level_per_eV_per_atom": 0.4, "plasma_energy_eV": 5.7, "root_mean_square_fermi_speed_1e6_m_per_s": 0.8, "coupling_weighted_logarithmic_mean_phonon_energy_meV": 12, "coupling_weighted_root_mean_square_phonon_energy_meV": 16, "lambda_times_mean_square_phonon_energy_meV2": 89, "phonon_energy_below_which_half_of_lambda_lies_meV": 11, "highest_phonon_energy_meV": 32}, "ground_state": {"method": "r²SCAN", "program": "dft", "energy_above_hull_meV_per_atom": 0, "magnetic_order": "none"}, "notes_on_the_results": {"notes": ["The values aren't for the structure given, but for the one to which it relaxes again in PBEsol without spin–orbit coupling, where its volume is 0.8% smaller.", "With an eighth of the points on the mesh for the Fermi surface, λ comes out 2% higher. The full mesh's density of states is within 3% of the converged one. The phonons' own mesh wasn't refined. The phonons were calculated directly at none of the wavevectors that would double the primitive cell, so an instability there could be missed."]}, "run_times": {"this_property": ["PBEsol single point (3 atoms, 5×5×5 k-mesh): 6 s on 4 vCPUs (AMD EPYC).", "PBEsol relaxation, 2 runs (3 atoms, 4 steps): 9 s (9×9×9 k-mesh) and 12 s (15×15×15 k-mesh) on 4 vCPUs (AMD EPYC).", "PBEsol+SOC DFPT electron–phonon coupling with its ground state, Boltzmann resistivity and Eliashberg equations (3 atoms, 9×9×9 k-mesh, 3×3×3 q-mesh, 22×22×22 fine k- and q-mesh): 11 min on 60 vCPUs (AMD EPYC).", "Together these used 11 vCPU-hours."]}}